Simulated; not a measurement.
{"formula": "NaAgTiBr6", "space_group": "P312", "property": "electric field gradients and quadrupole couplings", "method": {"name": "r²SCAN+rVV10", "program": "dft", "known_error": "In our tests on 74 crystals, 83 quadrupole couplings of various elements lay typically 10% from the measured ones, and within 25% four times in five, though small ones can be far off."}, "notes": ["The gradients are for atoms at rest. Vzz is the tensor's principal value of largest size. A coupling is the size of eQVzz/h, for the isotope's tabulated quadrupole moment Q (Stone, IAEA, INDC(NDS)-0833, 2021).", "The remaining notes are on the crystal's structure and ground state.", "r²SCAN+rVV10 puts Cu's and Ag's filled d levels too high, so such a compound's gap is typically 1 to 2 eV too narrow, and can close."], "structure": {"cell": {"a": 6.876, "c": 6.208}, "sites": [["Na", "1a", 0, 0, 0], ["Ag", "1d", "1/3", "2/3", 0.5], ["Ti", "1f", "2/3", "1/3", 0.5], ["Br", "6l", 0.3718, 0.0327, 0.7368]], "relaxed_in": "r²SCAN+rVV10", "starting_structure": "a calculated one from the Alexandria database"}, "values": {"sites": {"Na": {"Vzz_1e21_V_per_m2": -0.057, "asymmetry": 0.0, "isotope": "23Na", "quadrupole_coupling_size_MHz": 0.144, "highest_NQR_line_MHz": 0.072}, "Ag": {"Vzz_1e21_V_per_m2": 1.5, "asymmetry": 0.0}, "Ti": {"Vzz_1e21_V_per_m2": -0.31, "asymmetry": 0.0, "isotope": "49Ti", "quadrupole_coupling_size_MHz": 1.87, "highest_NQR_line_MHz": 0.4}, "Br": {"Vzz_1e21_V_per_m2": 17.7, "asymmetry": 0.72, "Vzz_axis": "towards a neighbouring Ti", "isotope": "79Br", "quadrupole_coupling_size_MHz": 132, "highest_NQR_line_MHz": 71.4}}}, "ground_state": {"method": "r²SCAN+rVV10", "program": "dft", "energy_above_hull_meV_per_atom": 42, "magnetic_order": "none"}, "notes_on_the_results": {"notes": ["By Löwdin's projections, Br's p orbital along the axis of Vzz holds 1.71 electrons, and the two across it 1.86 each on average. These counts move charge from anions to cations, so they compare only between sites with like neighbours, and to about 0.03 electron. In our tests an imbalance of under 0.2 electron followed the gradient poorly."]}, "run_times": {"this_property": ["r²SCAN+rVV10 single point with electric field gradients (9 atoms, 150 k-points): 21 s on 4 vCPUs (Intel Xeon).", "r²SCAN+rVV10 single point (9 atoms, 150 k-points): 28 s on 4 vCPUs (Intel Xeon).", "Together these used 3.3 vCPU-minutes."]}}